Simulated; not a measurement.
{"material": "GaN with Mg on 12.5% of the cation sites and Zr on 12.5% of the cation sites, stress-free", "series": ["GaN with 6 Mg on cation sites and 6 X on cation sites, in a cell of 48 formula units, stress-free: the element X changes", "GaN with n Mg on cation sites and n Zr on cation sites, in a cell of 48 formula units, stress-free: the number n changes", "GaN with 6 X on cation sites and 6 Zr on cation sites, in a cell of 48 formula units, stress-free: the element X changes"], "method": "Plane-wave PAW DFT in our DFT code, with static nuclei, in a neutral periodic cell of 48 formula units, Ga36Mg6Zr6N48. Structures were searched with the learned potential PET-MAD, which also proposed the steps, and relaxed on r²SCAN+rVV10's forces at the k-point (¼, ¼, ¼). Values in r²SCAN, PBEsol and LDA are each relaxed again in that functional, on its own lattice, and HSE06's are single points on the r²SCAN+rVV10 structures. Energies, gaps and charges are taken on four k-points that include Γ, after a search for lower electronic states, which also tries spin in the main method, and in the others if the gap is narrow. A gap is between the last filled and the first empty level there, a defect's included. The smooth cutoff is centred at 570 eV, or 510 eV in HSE06. The cell's size and c/a are free, and it keeps its hexagonal shape. The cations are in one fixed quasi-random arrangement. Coordinations are Hoppe's effective ones, with their weighted bond lengths. The dopants' and vacancies' sites aren't searched again in the reversed state, so it can differ in energy. Uniform reversal is a climbing elastic band on which the columns of atoms along c are held in step. The atoms are otherwise free. A barrier is its top over the starting state. That top wasn't tested for a second unstable direction, so a lower way may lie beside it. The polarisation is half the charge that a reversal moves along c, by Berry phases. Those phases, and the images' and the reversed state's energies, are at (¼, ¼, ¼). The steepest slope is the field along c at which the band's own path would run downhill throughout. Nothing is relaxed in a field, so it only estimates the intrinsic coercive field. Real films switch by nuclei and moving walls, at lower fields. The free path holds no atoms, and its barrier depends on the cell's size. It was searched with PET-MAD, on which its way between the saddles rests. The other methods have only the saddle that is highest in the main one.", "known_errors": ["The checks against measurements give mean differences, for r²SCAN+rVV10 unless another method is named. Our marks were set beforehand. A value's is in brackets, and changes between compositions or stresses have to be within 50% of their size, with 80% going the right way.", "The polarisation, against the remanent one of AlScN, AlBN, AlYN, AlGdN, GaScN and ZnMgO films: 7% off on 15 values (mark 10%); the changes are 37% off; 6 of 6 go the right way. This met our marks.", "The steepest slope of a uniform reversal's energy against its polarisation, in stress-free cells, against alloy films' coercive fields: 4.0 times as large on 9 values (mark 50%). This missed our marks. In clamped AlScN it's 6 times. Films switch by nuclei and moving walls.", "That slope's relative changes, against those of coercive fields: the changes are 39% off; 12 of 14 go the right way. This met our marks.", "Barriers have no measured values. Other dopants weren't checked, nor the effects of vacancies.", "VASP's r²SCAN+rVV10 differs by 1% on 6 barriers (of 228 meV per formula unit on average).", "In undoped crystals, on 24 barriers (of 409 meV per formula unit on average), the differences from the RPA are 3% for r²SCAN+rVV10, 4% for r²SCAN, 8% for PBEsol, 4% for LDA and 2% for HSE06.", "The free path is searched twice, the second time harder, and the lower sound one is kept. ", "Our DFT code warns that the Berry phases' mesh is coarse, but 2×2×4 k-points changed 7 polarisations by 0.2% at most.", "Another quasi-random arrangement of the dopants changed 12 uniform barriers by 4% on average, and 19 meV per formula unit at most."], "starting_state": {"r²SCAN+rVV10": {"a_A": 3.262, "c_A": 5.195, "c_over_a": 1.592, "mean_u": 0.3832, "least_and_most_buckling_of_a_column_A": [0.44, 0.68], "volume_per_cation_site_A3": 23.94, "by_element": {"Ga": {"coordination": 3.9, "bond_A": 1.953, "bader_charge_e": 1.65}, "Zr": {"coordination": 3.9, "bond_A": 2.06, "bader_charge_e": 2.29}, "Mg": {"coordination": 4.0, "bond_A": 2.06, "bader_charge_e": 1.7}, "N": {"coordination": 3.9, "bond_A": 1.976, "bader_charge_e": -1.74}}}, "gap_eV": {"r²SCAN+rVV10": 2.06, "HSE06": 2.88}}, "uniform_reversal": {"by the layered hexagonal structure": {"motion": "Each buckled layer flattens, and buckles the other way.", "barrier_meV_per_formula_unit": {"r²SCAN+rVV10": 274.8, "r²SCAN": 283.5, "PBEsol": 256.0, "LDA": 263.1, "HSE06": 278.0}, "polarisation_uC_per_cm2": {"r²SCAN+rVV10": 121.9, "r²SCAN": 121.7, "PBEsol": 121.7, "LDA": 123.7}, "steepest_slope_as_a_field_there_and_back_MV_per_cm": {"r²SCAN+rVV10": [24.8, 25.8], "r²SCAN": [25.0, 26.0], "PBEsol": [22.9, 24.0], "LDA": [23.8, 24.9]}, "reversed_state's_energy_meV_per_formula_unit": {"r²SCAN+rVV10": -2.3, "r²SCAN": -2.0, "PBEsol": -2.4, "LDA": -2.9}, "r²SCAN+rVV10": {"anions'_mean_travel_against_the_cations_A": 1.214, "effective_charge_of_an_anion_over_that_travel_e": -3.0, "images": {"charge_switched_uC_per_cm2": [0.0, 7.4, 18.1, 34.1, 57.5, 87.7, 122.4, 156.4, 186.5, 209.8, 225.9, 236.4, 243.8], "energy_meV_per_formula_unit": [0.0, 12.4, 49.2, 107.8, 179.9, 246.8, 275.1, 248.1, 182.8, 110.1, 49.8, 11.1, -2.3], "largest_force_left_eV_per_A": 0.07}}, "top": {"r²SCAN+rVV10": {"a_A": 3.396, "c_A": 4.635, "c_over_a": 1.365, "mean_u": 0.5006, "least_and_most_buckling_of_a_column_A": [-0.01, 0.01], "volume_per_cation_site_A3": 23.14, "by_element": {"Ga": {"coordination": 3.7, "bond_A": 1.969, "bader_charge_e": 1.68}, "Zr": {"coordination": 4.4, "bond_A": 2.098, "bader_charge_e": 2.32}, "Mg": {"coordination": 4.3, "bond_A": 2.103, "bader_charge_e": 1.71}, "N": {"coordination": 3.8, "bond_A": 1.997, "bader_charge_e": -1.77}}}, "gap_eV": {"r²SCAN+rVV10": 1.75, "HSE06": 2.51}}}}, "lowest_free_path_found": {"search": "PET-MAD relaxed 10 paths, towards 1 reversed state. The one that was kept, by its r²SCAN+rVV10 top, began as the route by the layered hexagonal structure, taken by single columns. It has 16 high summits in PET-MAD, of which r²SCAN+rVV10 refined 1.", "barrier_meV_per_formula_unit": {"r²SCAN+rVV10": 87.7, "r²SCAN": 83.4, "PBEsol": 82.1, "LDA": 86.8, "HSE06": 80.7}, "r²SCAN+rVV10": {"barrier_eV_per_cell": 4.21, "barrier_over_the_lowest_uniform_one": 0.32, "columns_at_the_top": {"under a fifth of the way": 16, "on their way": 1, "over four fifths of the way": 7}}, "top": {"r²SCAN+rVV10": {"a_A": 3.276, "c_A": 5.245, "c_over_a": 1.601, "mean_u": 0.4551, "least_and_most_buckling_of_a_column_A": [-0.69, 0.68], "volume_per_cation_site_A3": 24.38, "by_element": {"Ga": {"coordination": 3.9, "bond_A": 1.948, "bader_charge_e": 1.65}, "Zr": {"coordination": 4.0, "bond_A": 2.066, "bader_charge_e": 2.3}, "Mg": {"coordination": 3.9, "bond_A": 2.063, "bader_charge_e": 1.7}, "N": {"coordination": 3.8, "bond_A": 1.972, "bader_charge_e": -1.74}}}, "gap_eV": {"r²SCAN+rVV10": 1.92, "HSE06": 2.71}}}, "changes": {"from": "GaN, stress-free", "the barrier to uniform reversal by the layered hexagonal structure, in meV per formula unit": {"r²SCAN+rVV10": -215.4, "r²SCAN": -211.9, "PBEsol": -212.1, "LDA": -223.9, "HSE06": -211.7, "methods_agree_on_the_sign": "yes"}, "the barrier on the lowest free path found, in meV per formula unit": {"r²SCAN+rVV10": -38.5, "r²SCAN": -36.6, "PBEsol": -36.4, "LDA": -39.8, "HSE06": -35.7, "methods_agree_on_the_sign": "yes"}, "the polarisation that reverses by the layered hexagonal structure, in μC/cm²": {"r²SCAN+rVV10": -12.3, "r²SCAN": -11.8, "PBEsol": -12.0, "LDA": -12.9, "methods_agree_on_the_sign": "yes"}}, "r²SCAN+rVV10_structure_at_the_top_by_the_layered_hexagonal_structure": {"cell_A": [[10.187, 0.0, 0.0], [0.0, 11.763, 0.0], [0.0, 0.0, 9.27]], "fractional_positions": {"Ga": "0.9983 0.0039 0.9698; 0.1634 0.2479 0.9623; 0.0029 0.1642 0.2225; 0.1668 0.4108 0.2119; 0.9950 0.9985 0.4705; 0.1629 0.2471 0.4789; 0.9981 0.1667 0.7184; 0.1583 0.4136 0.7286; 0.9975 0.4993 0.9659; 0.0024 0.6697 0.2288; 0.1671 0.9252 0.2316; 0.9967 0.4990 0.4754; 0.1624 0.7544 0.4800; 0.9960 0.6659 0.7121; 0.1662 0.9234 0.7078; 0.3309 0.1673 0.2308; 0.4980 0.4081 0.2244; 0.5042 0.2450 0.4844; 0.3326 0.4999 0.9554; 0.5045 0.7514 0.9486; 0.4977 0.9251 0.2091; 0.5046 0.7579 0.4931; 0.5002 0.9216 0.7311; 0.8357 0.2466 0.9628; 0.6672 0.1601 0.2203; 0.6679 0.9952 0.4695; 0.8319 0.2437 0.4785; 0.6702 0.1606 0.7231; 0.8361 0.4147 0.7205; 0.6671 0.5033 0.9512; 0.8339 0.7513 0.9636; 0.8365 0.9217 0.2119; 0.6694 0.4988 0.4913; 0.8361 0.7555 0.4769; 0.6753 0.6707 0.7181; 0.8346 0.9204 0.7285", "Zr": "0.1581 0.7565 0.9568; 0.5005 0.2496 0.9602; 0.3344 0.6677 0.2203; 0.3291 0.4927 0.4877; 0.8337 0.4117 0.2214; 0.6688 0.6704 0.2244", "Mg": "0.3301 0.0016 0.9660; 0.3371 0.0001 0.4740; 0.3299 0.1642 0.7100; 0.5056 0.4157 0.7200; 0.3346 0.6701 0.7198; 0.6698 0.9942 0.9721", "N": "0.0003 0.0025 0.2212; 0.1629 0.2495 0.2206; 0.9978 0.1641 0.4713; 0.1525 0.4118 0.4682; 0.9989 0.0030 0.7198; 0.1548 0.2536 0.7211; 0.9979 0.1686 0.9705; 0.1646 0.4192 0.9726; 0.0080 0.5048 0.2207; 0.1619 0.7563 0.2166; 0.9998 0.6645 0.4694; 0.1561 0.9139 0.4675; 0.9969 0.5011 0.7212; 0.1563 0.7533 0.7224; 0.9882 0.6604 0.9723; 0.1554 0.9224 0.9732; 0.3318 0.0034 0.2228; 0.5025 0.2466 0.2199; 0.3329 0.1789 0.4676; 0.5106 0.4124 0.4753; 0.3323 0.9920 0.7179; 0.5112 0.2441 0.7263; 0.3250 0.1741 0.9742; 0.5005 0.4277 0.9686; 0.3334 0.4901 0.2257; 0.5010 0.7600 0.2231; 0.3325 0.6723 0.4674; 0.5091 0.9140 0.4687; 0.3227 0.4954 0.7149; 0.5127 0.7508 0.7199; 0.3391 0.6644 0.9736; 0.4987 0.9080 0.9719; 0.6689 0.9976 0.2228; 0.8349 0.2406 0.2248; 0.6683 0.1630 0.4667; 0.8326 0.4148 0.4689; 0.6702 0.9990 0.7189; 0.8326 0.2508 0.7175; 0.6782 0.1666 0.9768; 0.8321 0.4151 0.9738; 0.6567 0.4946 0.2214; 0.8436 0.7559 0.2255; 0.6696 0.6647 0.4684; 0.8340 0.9163 0.4709; 0.6798 0.5067 0.7218; 0.8367 0.7528 0.7160; 0.6701 0.6670 0.9749; 0.8435 0.9107 0.9701"}}, "run_times": ["one route's r²SCAN+rVV10 relaxations and elastic bands in our DFT code, with starts and steps from PET-MAD (96 atoms): 738 s on 8 vCPUs (AMD EPYC).", "a search for paths with PET-MAD, and its r²SCAN+rVV10 saddles in our DFT code, 2 runs (96 atoms): 2,747 to 6,070 s each on 16 vCPUs (Intel Xeon).", "r²SCAN+rVV10 single points in our DFT code, with a search for lower electronic states and Bader charges (96 atoms): 461 s on 16 vCPUs (AMD EPYC).", "the phases, bands and saddle relaxed again in r²SCAN, in our DFT code, with steps from PET-MAD (96 atoms): 1,090 s on 8 vCPUs (Intel Xeon).", "r²SCAN single points in our DFT code, with a search for lower electronic states (96 atoms): 164 s on 16 vCPUs (AMD EPYC).", "the phases, bands and saddle relaxed again in PBEsol, in our DFT code, with steps from PET-MAD (96 atoms): 399 s on 8 vCPUs (AMD EPYC).", "PBEsol single points in our DFT code, with a search for lower electronic states (96 atoms): 59 s on 16 vCPUs (AMD EPYC).", "the phases, bands and saddle relaxed again in LDA, in our DFT code, with steps from PET-MAD (96 atoms): 322 s on 8 vCPUs (AMD EPYC).", "LDA single points in our DFT code, with a search for lower electronic states (96 atoms): 197 s on 16 vCPUs (Intel Xeon).", "HSE06 single points in our DFT code, with a search for lower electronic states (96 atoms): 3,007 s on 16 vCPUs (Intel Xeon).", "r²SCAN+rVV10 single points in our DFT code, with a search for lower electronic states and Berry phases (96 atoms): 1,516 s on 16 vCPUs (Intel Xeon).", "r²SCAN single points in our DFT code, with a search for lower electronic states and Berry phases (96 atoms): 855 s on 16 vCPUs (Intel Xeon).", "PBEsol single points in our DFT code, with a search for lower electronic states and Berry phases (96 atoms): 144 s on 16 vCPUs (Intel Xeon).", "LDA single points in our DFT code, with a search for lower electronic states and Berry phases (96 atoms): 122 s on 16 vCPUs (AMD EPYC)."]}